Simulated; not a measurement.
{"subject": "Diffusion of one Au adatom on Ir(111) under 1.5% of biaxial compression", "series": ["Adatoms on Ir(111) under 1.5% of biaxial compression, in which the adatom changes", "Au adatoms on Ir(111), under strain, in which the biaxial strain changes"], "substrate": "The cell has Ir₆₄ and one adatom, in 10.68 × 10.68 Å at 60°, and is 22.1 Å high. It was cut from the fcc crystal (a = 3.834 Å in r²SCAN+rVV10), with close-packed rows along x, and its lowest 32 atoms are held. The clean slab was relaxed in each semilocal method, also from one random shake, which found nothing lower by over 0.02 eV. No other reconstruction was tried, whatever the real face does.", "method": {"r²SCAN+rVV10": "Plane-wave PAW in the DFT code, with a cutoff of 570 eV (the middle of a smooth one), 3 × 3 k-points centred on Γ, Gaussian smearing of 0.15 eV extrapolated to zero, and a dipole correction. Sites and saddles were run without spin, unless a test of each found a lower magnetic state. Each site and saddle is converged to 0.03 eV/Å on DFT's own forces, and each saddle's DFT curvature along its path is negative or nearly zero, unless a doubt says otherwise. Forces had an SCF tolerance of 1e-6 eV an atom, which is looser than the default. Each energy had the default, and the program's search for lower electronic states.", "PBEsol": "Converged in the same way at its own lattice constant (-0.1%), with a cutoff of 420 eV. Its points began at r²SCAN+rVV10's, and it had no search of its own for other sites or paths.", "RPBE": "Converged in the same way at its own lattice constant (+1.4%), with a cutoff of 420 eV. Its points began at r²SCAN+rVV10's, and it had no search of its own for other sites or paths.", "search": "The learned potential PET-MAD-S v1.6.0, corrected to this case's 14 r²SCAN+rVV10 points, proposed the structures. From 6 unlike places it found 2 sites and traced 2 paths between sites, and 4 exchanges with one surface atom, of which DFT followed the lowest if it came within about 0.6 eV of the hops. Every energy here is DFT's, but which sites a saddle joins, and the stability of each point in other directions, rest on that corrected potential. An exchange that DFT didn't follow can still end far below the adatom's lowest site.", "left_out": "The energies have no zero-point or thermal part, and no spin–orbit coupling. The cell is neutral, and the surface has no defects but those named."}, "known_errors": ["No measurement on a strained, capped, alloyed or partly covered metal was compared. Against 87 measured barriers on flat faces, mostly of metals, r²SCAN+rVV10's median error is 26% (0.08 eV), more often too high than too low, which misses our mark of 20%. Between cases that share an adatom or a substrate and differ by over 0.1 eV, it has the right order in 169 of 186 pairs, with a mean error of 47% of the mean difference. The measurements have errors too, and those of different laboratories sometimes differ severalfold. On the 67 that all three have, the median errors are 25% in r²SCAN+rVV10, 26% in PBEsol and 19% in RPBE.", "Against 26 measured adsorption energies of metal atoms, nearly all on metals, r²SCAN+rVV10's median error is 26% (0.53 eV; always guessing the measured median gives 15%), and it binds too strongly in 21. That misses our mark of 10%.", "A harder search from other starts, begun on another potential, was made for 24 random cases of this sort. It changed none of 31 barriers by over 0.03 eV, and 2 more had a value in only one of the searches. Rearranged structures are only met by chance, and it met one over 0.1 eV below the usual search's lowest in 1 of those cases. In one its lowest site was 1.6 eV (20%) higher.", "In 15 random cases on flat metals, two more layers with a finer k-mesh and more vacuum changed barriers by a mean of 0.01 eV (2% of their mean size) and at most 0.03 eV, and adsorption energies by a mean of 0.04 eV (1% or less of their mean size) and at most 0.14 eV. In 1 case the larger cell gave no barrier. In one more the two cells' lowest sites were unlike structures, 2.8 eV apart.", "In 11 random cases on flat metals, a wider cell changed barriers by a mean of 0.01 eV (3% of their mean size) and at most 0.07 eV, and adsorption energies by a mean of 0.04 eV (1% of their mean size) and at most 0.11 eV. In one more the two cells' lowest sites were unlike structures, 1.1 eV apart."], "meanings": "An adsorption energy is from the clean slab and the free atom, and is negative where the atom binds. A barrier for hopping is the highest saddle on the lowest route that was found from the adatom's lowest site to a copy of it, less that site's energy. A structure counts as rearranged, and not as a site, if an atom of the slab has left its place, or if the adatom lies over 2 Å below where it would touch the slab from above (by covalent radii).", "energies_eV": {"barrier for hopping, in the easiest direction": {"r²SCAN+rVV10": 0.16, "PBEsol": 0.163, "RPBE": 0.126}, "adsorption energy": {"r²SCAN+rVV10": -3.398, "PBEsol": -3.299, "RPBE": -2.366}}, "agreement_between_methods": ["The barrier for hopping spans 0.037 eV among these 3 methods, or 25% of their mean size.", "The adsorption energy spans 1.032 eV among these 3 methods, or 34% of their mean size.", "They agree on the sign of each energy that more than one of them gives."], "rates_per_second": {"about": "At 25, 100, 250 and 400 °C, for crossing one copy of that saddle from the site that its barrier counts from, by transition-state theory with no tunnelling or recrossing. Every method takes r²SCAN+rVV10's prefactors, which treat the adatom alone, on a held slab, as a quantum harmonic oscillator. The prefactors haven't been checked against measurements, and an error of 0.1 eV in a barrier changes a rate 49-fold at 25 °C and 5.6-fold at 400 °C.", "hopping, in the easiest direction": {"prefactor": "1.2e12, 1.2e12, 1.2e12, 1.2e12 (from vibrations of 1.5, 1.5 and 3.8 THz at the site, and 1.9 and 3.8 THz across the saddle)", "note": "The barrier is under 3 kT from 250 °C in RPBE, and from 400 °C in r²SCAN+rVV10 and PBEsol. The motion is then no longer by separate hops, and the rate is only a scale.", "r²SCAN+rVV10": "2.4e9, 8.3e9, 3.5e10, 7.7e10", "PBEsol": "2.1e9, 7.6e9, 3.2e10, 7.3e10", "RPBE": "9.0e9, 2.4e10, 7.4e10, 1.4e11", "fastest_over_slowest": "4.2, 3.2, 2.3, 1.9"}}, "routes_in_r²SCAN+rVV10": {"barrier for hopping, in the easiest direction": "Routes of this height span the whole plane. On the corrected potential one of them has 2 moves, of 1.5 and 1.5 Å, and advances by (1.3, 2.3) Å."}, "sites_and_saddles_in_r²SCAN+rVV10": {"lowest site": {"place": "an fcc hollow (above no atom of the second layer)", "nearest_neighbours_A": "3 Ir at 2.68", "height_over_the_clean_slab's_outermost_atom_A": 2.18, "most_displaced_atom_of_the_slab": "Ir, by 0.04 Å", "adatom's_Bader_charge_e": -0.06, "adatom's_Hirshfeld_moment_muB": 0.0, "change_in_the_work_function_eV": -0.49, "atoms_around_the_adatom_A": "Au 0.00 0.00 0.00; Ir -1.36 -0.79 -2.17; Ir 1.36 -0.79 -2.17; Ir 0.00 1.57 -2.17; Ir 0.00 -3.10 -2.18; Ir -2.68 1.55 -2.18; Ir 2.68 1.55 -2.18"}, "saddle of the hop": {"energy_over_the_lowest_site_eV": 0.16, "place": "a bridge", "nearest_neighbours_A": "2 Ir at 2.61", "height_over_the_clean_slab's_outermost_atom_A": 2.23, "most_displaced_atom_of_the_slab": "Ir, by 0.03 Å", "adatom's_Bader_charge_e": -0.06, "adatom's_Hirshfeld_moment_muB": 0.0, "change_in_the_work_function_eV": -0.47, "adatom's_rough_share_of_the_motion_along_the_path": 0.99, "atoms_around_the_adatom_A": "Au 0.00 0.00 0.00; Ir 0.76 1.14 -2.22; Ir -0.61 -1.23 -2.22; Ir -1.93 1.12 -2.21; Ir 2.09 -1.21 -2.21; Ir -0.59 3.44 -2.23; Ir -3.28 -1.20 -2.23"}, "other site 1": {"energy_over_the_lowest_site_eV": 0.073, "place": "an hcp hollow (above an atom of the second layer)", "nearest_neighbours_A": "3 Ir at 2.69", "height_over_the_clean_slab's_outermost_atom_A": 2.2, "most_displaced_atom_of_the_slab": "Ir, by 0.03 Å", "adatom's_Bader_charge_e": -0.05, "adatom's_Hirshfeld_moment_muB": 0.0, "change_in_the_work_function_eV": -0.48, "atoms_around_the_adatom_A": "Au 0.00 0.00 0.00; Ir 1.36 0.78 -2.18; Ir -1.36 0.78 -2.18; Ir 0.00 -1.57 -2.18; Ir 2.68 -1.55 -2.20; Ir 0.00 3.10 -2.20; Ir -2.68 -1.55 -2.20"}}, "clean_surface": {"work_function_eV": {"r²SCAN+rVV10": 5.59, "PBEsol": 5.59, "RPBE": 5.32}, "top_layer's_d_band_centre_from_the_Fermi_level_eV": {"r²SCAN+rVV10": {"Ir": -2.44}}}, "free_atom": {"moment_muB": {"r²SCAN+rVV10": 1.0, "PBEsol": 1.0, "RPBE": 1.0}}, "run_times": ["r²SCAN+rVV10 relaxation of a bulk metal in the DFT code (1 atoms): 12 s on 8 vCPUs (AMD EPYC).", "r²SCAN+rVV10 relaxation of a clean slab (64 atoms): 509 s on 16 vCPUs (AMD EPYC).", "search for sites and paths on the learned potential PET-MAD-S v1.6.0 (65 atoms): 142 s on 8 vCPUs (Intel Xeon).", "r²SCAN+rVV10 single points that steer the search in the DFT code, 2 runs (65 atoms): 12 to 26 s each on one H100.", "search for sites and paths on the learned potential PET-MAD-S v1.6.0, corrected to the DFT points so far, 3 runs (65 atoms): 89 to 285 s each on 8 vCPUs (AMD EPYC, Intel Xeon).", "r²SCAN+rVV10 points that settle a minimum, and its search for lower states, in the DFT code, 3 runs (65 atoms): 49 to 74 s each on one H100.", "r²SCAN+rVV10 points that settle a saddle, and its search for lower states, in the DFT code (65 atoms): 58 s on one H100.", "r²SCAN+rVV10 single point of a clean slab, with the search for lower states, in the DFT code (64 atoms): 495 s on 16 vCPUs (AMD EPYC).", "r²SCAN+rVV10 states of a free atom in the DFT code (1 atoms): 41 s on 8 vCPUs (AMD EPYC).", "r²SCAN+rVV10 single points for the adatom's vibrations in the DFT code, 2 runs (65 atoms): 27 to 33 s each on one H100.", "PBEsol relaxation of a bulk metal in the DFT code (1 atoms): 8 s on 8 vCPUs (AMD EPYC).", "PBEsol relaxation of a clean slab, 2 runs (64 atoms): 13 to 184 s each on 16 vCPUs (AMD EPYC).", "PBEsol single point of a clean slab, with the search for lower states, in the DFT code (64 atoms): 207 s on 16 vCPUs (AMD EPYC).", "PBEsol states of a free atom in the DFT code (1 atoms): 10 s on 8 vCPUs (AMD EPYC).", "PBEsol points that settle a saddle, and its search for lower states, in the DFT code (65 atoms): 31 s on one H100.", "PBEsol points that settle a minimum, and its search for lower states, in the DFT code, 2 runs (65 atoms): 31 to 36 s each on one H100.", "RPBE relaxation of a bulk metal in the DFT code (1 atoms): 9 s on 8 vCPUs (AMD EPYC).", "RPBE relaxation of a clean slab, 2 runs (64 atoms): 23 to 199 s each on 16 vCPUs (AMD EPYC, Intel Xeon).", "RPBE single point of a clean slab, with the search for lower states, in the DFT code (64 atoms): 252 s on 16 vCPUs (Intel Xeon).", "RPBE states of a free atom in the DFT code (1 atoms): 9 s on 8 vCPUs (AMD EPYC).", "RPBE points that settle a saddle, and its search for lower states, in the DFT code (65 atoms): 30 s on one H100.", "RPBE points that settle a minimum, and its search for lower states, in the DFT code, 2 runs (65 atoms): 26 to 29 s each on one H100."]}